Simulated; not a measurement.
{"step": "Ti(CH3)Cl3* + H* → TiCl3* + CH4*", "face": "C49-TiSi₂(021)", "about": "Part of a network of reactions for the thermal atomic layer deposition of TiSi2 on itself. The slab was cut from the crystal at rev-vdW-DF2's lattice (a = 3.537, b = 13.585, c = 3.572 Å), and is 8.6 Å thick, with its lowest 56% of atoms held and Si outermost. In rev-vdW-DF2 it had the lowest surface energy, by only 0.1%, of 34 endings of 9 low-index faces that aren't polar, each in its smallest cell, at chemical potentials midway between those of the film's equilibria with its two neighbouring solids. In rev-vdW-DF2's tests of this slab with Cl, CO and an adatom, a finer k-mesh than the energies' moved an energy of adsorption by up to 0.010 eV (0.7%), a wider cell (where the site was the same) by 0.01 eV (0.8%), and more held layers by 0.04 eV (3.3%), where the percentages are of those energies' mean size. By rev-vdW-DF2's static energies this ending would take up more Si even at the film's Si-poor limit, so a lone fragment here binds to a face that would probably be partly covered. The solid TiSi2 of a cycle's reactions is the usual form, against which this one's static energy is -0.015 eV an atom in rev-vdW-DF2. The film is taken to be this form of the crystal, though it may grow in another, or be amorphous.", "method": "Plane-wave PAW DFT in our DFT code. rev-vdW-DF2 made the structures and vibrations, from starts that learned potentials proposed, and r²SCAN+rVV10, optB88-vdW and RPBE are single points on those structures. optB88-vdW is close kin to rev-vdW-DF2, so their agreement shows little, and RPBE has no dispersion, so it binds large fragments too weakly. A star marks what is adsorbed. Each fragment is alone in its cell on a clean face, where a film that grows is crowded and rough. Energies are electronic, with no zero-point energy unless they say so. The slab is Ti30Si60, with its lowest 50 atoms held, in a cell of 1.36 nm² by 27.5 Å, with a dipole correction. Its k-mesh is 2×2 shifted for structures and 3×3 for energies, which are extrapolated from a Gaussian smearing of 0.2 eV. Each energy had a search for lower electronic states. rev-vdW-DF2's also tested for a magnet, and the other methods have spin only where it found one. Wavenumbers are with the slab held still, so by the reduced mass the stretch of a bond to one of its atoms is too low, by up to about half where that atom is much the lighter. Reactants and products are each at their lowest found, and apart, from runs that aren't among those timed here. For a metal complex that any cycle doses, a whole silane, H2, O2, O3 and N2O, that is only among the forms in which it lands from the gas. Atoms count as bonded within 1.22 times the sum of their covalent radii plus 0.1 Å, and hollows of different stacking aren't told apart.", "search": "The learned potential PET-MAD began 18 scans and 40 guesses with the bonds half made, and refined the lowest, which it also tried at 24 other places. Another learned potential climbed from 32 copies of the lowest tops. DFT tried 3 of the lowest paths, and a lower one may exist. Moves between sites and conformers are taken to be faster than the step. One calculator jumped between all these structures, which is the likely cause of any warning on its trajectory's energy.", "known_errors": ["Against 15 barriers of small molecules on Ru, Rh, Ir and NiAl, derived from measurements (three are those of functionals that match molecular beams, one of them RPBE), the mean absolute error was 0.41 eV (46% of the mean size) in rev-vdW-DF2, 0.50 (55%) in r²SCAN+rVV10, 0.35 (39%) in optB88-vdW and 0.16 (18%) in RPBE. On average rev-vdW-DF2 put the 7 from the gas 0.56 eV (77%) too low, the 5 splittings on the surface 0.29 eV (31%) too low and the 3 recombinations 0.28 eV (22%) too high. In rev-vdW-DF2, 29 differences between them of over 0.2 eV (0.87 on average) were 58% off, and 86% had the right sign. So rev-vdW-DF2 missed our pass mark (0.2 eV and 25%, with differences under 50% off and 85% right in sign). RPBE met it. Trends between faces are barely tested. No measured case had a halogen, a precursor or a large ligand, or was on Mo or a silicide.", "In all 26 whole reactions that were checked against tabulated enthalpies (of metal halides, carbonyls and RuO₄), all four methods put the way from the gaseous precursor to the film too far uphill, by a mean 1.6 to 1.9 eV a molecule (47% to 57% of the mean size). Their spread doesn't show this error, and how it's shared among the steps is unknown.", "A random 162 steps were searched again on PET-MAD alone, about three times as hard and from another seed. In rev-vdW-DF2 its top was over 0.1 eV lower (about 14% of a typical barrier) in 24, and that much higher in 11. Only 10 of the lower ones were converged saddles that lead to the products, and those were at most 0.5 eV lower.", "As a test of the program alone, VASP made r²SCAN+rVV10 single points on the same structures for 1099 steps of smaller fragments without spin. Its barriers differed from our DFT code's by a mean 0.004 eV (0.6% of their mean size), and by at most 0.03."], "outcome": "The top is a saddle that was converged on DFT's forces, with a negative curvature along its mode. DFT relaxations from its two sides gave the structures before and after it. Those could stop at 0.05 eV/Å, so either may be a shelf and no true minimum. It's the highest point of a path of several stages, not all of which DFT followed.", "top_above_the_reactants_eV": {"rev-vdW-DF2": 0.21, "r²SCAN+rVV10": 0.3, "optB88-vdW": 0.41, "RPBE": 0.93, "range": "0.72 eV, 156% of their mean size (0.20 eV without RPBE)"}, "reaction_energy_eV": {"rev-vdW-DF2": -1.47, "r²SCAN+rVV10": -1.43, "optB88-vdW": -1.42, "RPBE": -0.85, "range": "0.62 eV, 48% of their mean size (0.05 eV without RPBE)", "signs": "agree"}, "rates": {"about": "By transition-state theory, at kT/h over the highest in free energy of the top and the two sides, with no tunnelling, diffusion or count of equivalent paths. Where two fragments meet, a constant is per site, and is to be multiplied by both coverages. The adsorbate's atoms vibrate harmonically on a rigid slab, with imaginary modes and those under 50 cm⁻¹ raised to that, which understates the entropy of what is loosely bound.", "°C": [200, 300, 400], "forward": {"rev-vdW-DF2_zero_point_change_to_the_top_eV": 0.0, "rev-vdW-DF2_prefactor_over_the_top_at_300_°C_per_s": "1.9e+11", "log10_rate_constant_per_s": {"rev-vdW-DF2": [9.1, 9.5, 9.7], "r²SCAN+rVV10": [8.1, 8.6, 9.0], "optB88-vdW": [6.9, 7.7, 8.2], "RPBE": [1.4, 3.1, 4.3], "range": [7.7, 6.4, 5.4], "range_without_RPBE": [2.2, 1.8, 1.5]}}, "backward": {"rev-vdW-DF2_zero_point_change_to_the_top_eV": -0.13, "rev-vdW-DF2_prefactor_over_the_top_at_300_°C_per_s": "3.5e+10", "log10_rate_constant_per_s": {"rev-vdW-DF2": [-5.9, -3.1, -1.1], "r²SCAN+rVV10": [-6.6, -3.6, -1.5], "optB88-vdW": [-7.6, -4.5, -2.3], "RPBE": [-7.1, -4.0, -1.9], "range": [1.7, 1.4, 1.2], "range_without_RPBE": [1.7, 1.4, 1.2]}}}, "in_rev-vdW-DF2": {"apart": {"Ti(CH3)Cl3*": "no bond to the slab", "H*": "H to 1 Si", "TiCl3*": "Ti to 2 Si and 2 Ti; Cl to 2 Ti (×2)", "CH4*": "no bond to the slab"}, "along_the_path": {"before": {"eV_against_the_top_on_the_structures_mesh": -0.34, "parting_Ti1–C2_Å": 2.09, "forming_C2–H9_Å": 2.23, "bonded": "Ti to 2 Si and 1 Ti; Cl to 1 Si and 1 Ti; Cl to 1 Si; H to 1 Ti"}, "top": {"eV_against_the_top_on_the_structures_mesh": 0.0, "parting_Ti1–C2_Å": 2.21, "forming_C2–H9_Å": 1.55, "bonded": "Ti to 2 Si and 1 Ti; Cl to 1 Si and 1 Ti; Cl to 1 Si; H to 1 Ti"}, "after": {"eV_against_the_top_on_the_structures_mesh": -1.0, "parting_Ti1–C2_Å": 4.38, "forming_C2–H9_Å": 1.1, "bonded": "Ti to 2 Si and 2 Ti; Cl to 1 Si and 1 Ti"}}, "at_the_top": {"bonds_to_the_slab_Å": {"Ti1–Ti(s)": [2.82], "Ti1–Si(s)": [2.86, 2.88], "Cl7–Si(s)": [2.29], "Cl7–Ti(s)": [2.6], "Cl8–Si(s)": [2.4], "H9–Ti(s)": [2.12]}, "own_bonds_Å": {"Ti1–C2": 2.21, "C2–H3": 1.1, "C2–H4": 1.11, "C2–H5": 1.1, "Ti1–Cl6": 2.3, "Ti1–Cl7": 2.59, "Ti1–Cl8": 2.43, "Ti1–H9": 1.78}, "bader_charge_e": -0.82, "bader_charges_e": {"Ti1": 1.53, "C2": -0.3, "H3": 0.03, "H4": 0.02, "H5": 0.02, "Cl6": -0.58, "Cl7": -0.71, "Cl8": -0.62, "H9": -0.2}, "work_function_eV": {"clean": 4.95, "with_it": 4.9}, "d_band_centre_of_the_bonded_atoms_when_clean_eV": 1.01, "largest_move_of_a_slab_atom_Å": 0.35, "wavenumbers_cm-1": "926i 50 54 65 77 92 143 158 162 194 200 216 237 278 297 351 423 497 812 916 1172 1375 1382 1471 2878 2990 3041", "structure_Å": "Ti1 0.00 0.00 1.51; C2 1.77 -0.77 2.60; H3 1.93 -1.85 2.50; H4 1.22 -0.58 3.54; H5 2.73 -0.24 2.64; Cl6 -1.20 -1.68 2.51; Cl7 -2.27 1.22 1.22; Cl8 0.77 2.12 2.42; H9 1.66 -0.49 1.08; Ti(s) 1.32 -0.17 -0.98; Si(s) -0.39 -2.13 -0.37; Si(s) 1.09 2.22 0.04; Ti(s) -1.34 2.13 -1.02; Si(s) -3.17 0.06 -0.54"}}, "notes": ["Ti(CH3)Cl3* is taken as it lands from the gas, with no full bond from its Ti to the slab. A form with one may be much lower, and may be the one in which it lands on another face."], "doubts": ["Some of these results are doubtful; see the notes after them."], "notes_on_the_results": {"doubts": ["TiCl3* moves an atom of the slab by 1.33 Å, so it doesn't simply lie on the face as that was cut.", "The minimum just before the top, with the reactants side by side, lies 0.15 eV below them apart, so the barrier from there is that much higher."]}, "run_times": ["a search for a fragment's poses with the learned potential PET-MAD (98 atoms): 825 s on 16 vCPUs (Intel Xeon).", "a search for a step's saddles with the learned potential PET-MAD (99 atoms): 3,824 s on 16 vCPUs (AMD EPYC).", "rev-vdW-DF2 search for a saddle and its ends in our DFT code, with the learned potential PET-MAD choosing the steps (99 atoms): 1,492 s on 16 vCPUs (AMD EPYC).", "rev-vdW-DF2 relaxation of a slab in our DFT code (90 atoms): 52 s on 16 vCPUs (Intel Xeon).", "rev-vdW-DF2 single point on a slab in our DFT code, with a search for lower electronic states, 3 runs (90 to 99 atoms): 22 to 345 s each on 16 vCPUs (AMD EPYC).", "r²SCAN+rVV10 single point on a slab in our DFT code, with a search for lower electronic states, 2 runs (90 to 99 atoms): 124 to 321 s each on 16 vCPUs (AMD EPYC, Intel Xeon).", "optB88-vdW single point on a slab in our DFT code, with a search for lower electronic states, 2 runs (90 to 99 atoms): 45 to 68 s each on 16 vCPUs (AMD EPYC, Intel Xeon).", "RPBE single point on a slab in our DFT code, with a search for lower electronic states, 2 runs (90 to 99 atoms): 38 to 84 s each on 16 vCPUs (AMD EPYC).", "searches for saddles and their ends with a learned potential, and not DFT (99 atoms): 29 s on one shared H100.", "rev-vdW-DF2 force constants of an adsorbate by finite differences in our DFT code, 2 runs (99 atoms): 912 to 1,619 s each on 16 vCPUs (AMD EPYC, Intel Xeon)."]}